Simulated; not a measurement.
{"formula": "BaCaBiSbO6", "space_group": "P222", "property": "band gap under pressure", "method": {"name": "r²SCAN, from cells of slightly less and more volume with the shape and atoms relaxed, at 0 K", "program": "dft", "known_error": "In our tests of r²SCAN on nine mostly stiff crystals without moments, the gap's dE/d ln V was on average 1.0 eV from the measured one and its dE/dP 7 meV per GPa, though a soft crystal's error per GPa can be many times that."}, "notes": ["The slopes leave out spin–orbit coupling, which can change them.", "The remaining notes are on the crystal's structure and ground state.", "With spin–orbit coupling a gap in r²SCAN is usually too narrow, so it needn't be nearer the real one than the gap without."], "caution": "Some of these results are doubtful; see the notes after them.", "values": {"gap_slope_with_pressure_meV_per_GPa": 7.6, "gap_slope_with_log_volume_eV": -0.98, "least_direct_gap_slope_with_log_volume_eV": -1.99, "hydrostatic_bulk_modulus_GPa": 130}, "structure": {"cell": {"a": 8.358, "b": 8.411, "c": 8.45}, "sites": [["Ba", "1a", 0, 0, 0], ["Ba", "1b", 0.5, 0, 0], ["Ba", "1c", 0, 0.5, 0], ["Ba", "1h", 0.5, 0.5, 0.5], ["Ca", "1d", 0, 0, 0.5], ["Ca", "1e", 0.5, 0.5, 0], ["Ca", "1f", 0.5, 0, 0.5], ["Ca", "1g", 0, 0.5, 0.5], ["Bi", "4u", 0.2523, 0.2496, 0.7411], ["Sb", "4u", 0.2521, 0.2481, 0.2614], ["O", "4u", 0.0231, 0.1971, 0.3082], ["O", "4u", 0.1991, 0.4763, 0.3005], ["O", "4u", 0.2095, 0.2592, 0.0312], ["O", "4u", 0.3023, 0.0159, 0.2475], ["O", "4u", 0.3141, 0.2214, 0.4895], ["O", "4u", 0.4802, 0.3081, 0.2083]], "relaxed_in": "r²SCAN", "starting_structure": "a calculated one from the Materials Project"}, "ground_state": {"method": "r²SCAN", "program": "dft", "energy_above_hull_meV_per_atom": 66, "band_gap_eV": 2.58, "band_gap_with_spin_orbit_eV": 2.22, "magnetic_order": "none"}, "notes_on_the_results": {"notes": ["With 2% less and more volume (steps of 0.02 in ln V), and the shape and atoms relaxed, the pressure changes by +2.74 and −2.46 GPa, which is a bulk modulus of 130 GPa. Each 1% of volume changes a by 0.37%, b by 0.28% and c by 0.35%.", "The r²SCAN gap changes by +20 meV when squeezed and by −19 meV when stretched, so dE/d ln V is −0.98 eV and dE/dP is 7.6 meV per GPa.", "The least direct gap changes by +40 meV when squeezed and by −40 meV when stretched, so its dE/d ln V is −1.99 eV and its dE/dP is 15.3 meV per GPa.", "A small strain leads to a lower energy, so the structure may be unstable, and these results are for it with its symmetry kept.", "A slope of under 1 eV in the volume is within the method's error, so even its sign is unsure.", "The remaining notes are on the crystal's structure and ground state.", "The ground state's band edges weren't searched for again with spin–orbit coupling, so its gap with that may be too wide.", "Without spin–orbit coupling, a wide gap in r²SCAN of an oxide of Bi is typically within about 10% of the measured edge of absorption."]}, "run_times": {"this_property": ["r²SCAN relaxation in a fixed cell, 6 runs (40 atoms, 96 k-points): from 79 s (3 steps) to 2.5 min (5 steps) on 16 vCPUs (Intel Xeon), summing to 11 min.", "r²SCAN single point with band energies, 3 runs (40 atoms, 3×3×3 k-mesh, bands at 42 k-points): 51 to 62 s each on 16 vCPUs (Intel Xeon), summing to 2.7 min.", "Together these used 3.7 vCPU-hours."]}}